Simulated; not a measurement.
{"formula": "Sc2WO6", "space_group": "P4_2/mnm", "property": "band gap", "method": {"name": "HSE06, without phonons or spin–orbit coupling, but for the values that name the coupling", "program": "dft", "known_error": "In our tests on 25 oxides of early transition metals to which it gave 2 to 4 eV, HSE06 missed the measured gap, mostly an edge of absorption, by 0.4 eV on average, and was usually too wide."}, "notes": ["The change that spin–orbit coupling makes to the gap is from HSE06 made self-consistent with it."], "values": {"band_gap_eV": 3.95, "gap_type": "direct", "valence_top_at": "Γ", "conduction_bottom_at": "Γ", "least_direct_gap_eV": 3.95, "band_gap_with_spin_orbit_eV": 3.86, "least_direct_gap_with_spin_orbit_eV": 3.86}, "structure": {"cell": {"a": 4.754, "c": 9.333}, "sites": [["Sc", "4e", 0, 0, 0.3336], ["W", "2a", 0, 0, 0], ["O", "4f", 0.2875, 0.2875, 0], ["O", "8j", 0.3101, 0.3101, 0.347]], "relaxed_in": "r²SCAN", "starting_structure": "a calculated one from the Alexandria database"}, "ground_state": {"method": "r²SCAN", "program": "dft", "energy_above_hull_meV_per_atom": 9, "band_gap_eV": 2.91, "band_gap_with_spin_orbit_eV": 2.81, "magnetic_order": "none"}, "notes_on_the_results": {"notes": ["The remaining notes are on the crystal's structure and ground state.", "The crystal lies 9 meV per atom above another structure of this formula, one built by analogy with a form of Sc₂TeO₆, in space group P321."]}, "run_times": {"this_property": ["HSE06 single point with band energies (18 atoms, 75 k-points, bands at 3 k-points): 97 s on 16 vCPUs (AMD EPYC).", "HSE06 single point (18 atoms, 18 k-points): 10 s on 16 vCPUs (AMD EPYC).", "HSE06+SOC single point (18 atoms, 18 k-points): 74 s on 16 vCPUs (AMD EPYC).", "Together these used 48 vCPU-minutes."]}}